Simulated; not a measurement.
{"formula": "Sr2MnSbO6", "space_group": "I4/m", "property": "lattice thermal conductivity", "of": {"temperature_K": 600}, "method": {"name": "the phonons' Boltzmann equation with three-phonon, four-phonon and isotope scattering but none by spins, and wave-like tunnelling between branches, on forces from r²SCAN+U", "program": "The DFT code, phono3py 4.13 and FourPhonon 1.3, with our own scripts for the force constants", "known_error": "In our test of r²SCAN near 300 K on 7 crystals with such strongly damped phonons, it was typically a factor of 1.4 from the measured value, and mostly too low. None of those was a metal or a magnet, or held hydrogen."}, "notes": ["The crystal is taken as perfectly ordered, and any mixing of its elements on one kind of site, as in a solid solution, would usually lower the conductivity, and greatly if their masses differ widely.", "The conductivity is a mean over directions, for the perfect lattice as it is at 0 K, whether or not that survives to this temperature.", "The force constants were fitted to the forces in 128 randomly displaced supercells, with Born charges found by perturbation theory with PBEsol+U, on the crystal as relaxed in that, with a U of 3.9 eV on Mn.", "The forces are those of the ferromagnetic state that was calculated, at 0 K. Heat that the spins carry is left out, and so is their scattering of phonons. That scattering would lower the lattice's part, above all where the spins are disordered. In our test at 300 K, MnF₂, MnO and MnTe, and NiO and Fe₂O₃ with a U, came out at 0.7 to 1.4 times their measured conductivities, but Cr₂O₃ at 3.4 times.", "The strongest bonds set the cubic forces' share, which says little of a loosely held atom.", "The carriers' medians are weighted by the heat that each mode carries, and that of the free path needn't be the product of the other two. These medians follow whichever modes still carry the heat, so more scattering can raise them.", "Branches are counted from the lowest at each wavevector.", "The phonons' mesh has 810 wavevectors, and a listed mode's share of the heat is that of all its equivalent wavevectors together. The modes nearest Γ also stand for the longer waves that the mesh misses, so their shares, and those of the lowest frequencies, depend on the mesh. The four-phonon rates are sampled at random, so the lifetime and share of a mode that is scattered mostly that way can be far off.", "Tunnelling between branches is in the conductivity, and is left out of the shares of the heat and of the medians.", "An element's sites are numbered in the order in which the structure lists them.", "The heat capacity and the diffusivity too are the vibrations' alone.", "Wavevectors q are in the reciprocal axes of the conventional cell.", "The values leave out spin–orbit coupling.", "The remaining notes are on the crystal's structure and ground state.", "In our tests on oxides, the gap in r²SCAN with a U missed measured ones by 0.5 eV on average, and was about as often too wide as too narrow.", "r²SCAN+U can choose the wrong magnetic order, or give one to a crystal that really has none."], "caution": "Some of these results are doubtful; see the notes after them.", "values": {"conductivity_W_per_m_K": 2.4, "conductivity_by_axis_W_per_m_K": {"a": 2.5, "b": 2.5, "c": 2.2}, "isotopically_pure_conductivity_W_per_m_K": 2.4, "conductivity_in_100_nm_grains_W_per_m_K": 2.1, "conductivity_by_axis_within_one_100_nm_grain_W_per_m_K": {"a": 2.1, "b": 2.1, "c": 2.0}, "frequency_below_which_heat_is_carried_in_100_nm_grains_cm-1": {"50%": 86, "90%": 397}, "percent_of_heat_by_the_lowest_three_branches_in_100_nm_grains": 60, "lattice_thermal_diffusivity_mm2_per_s": 0.77, "isochoric_heat_capacity_MJ_per_m3_K": 3.11, "heat_carriers": {"median_free_path_nm": 7.6, "median_speed_km_per_s": 3.0, "median_lifetime_ps": 2.4, "percent_of_heat_capacity_that_carries_half_the_heat": 0.94}, "frequency_below_which_heat_is_carried_cm-1": {"50%": 75, "90%": 368}, "percent_of_heat_by_frequency_cm-1": {"0 to 100": 65, "100 to 200": 18, "200 to 300": 4, "300 to 400": 5, "400 to 500": 1, "500 to 600": 4, "over 600": 3}, "percent_of_heat_by_branch": {"1": 16, "2": 30, "3": 20, "4": 2, "5": 1, "6": 2, "7 to 30": 29}, "modes_that_carry_the_most_heat": [{"branch": 2, "at": "q = (1/9, 0, 0)", "equivalent_wavevectors": 4, "frequency_cm-1": 28, "speed_km_per_s": 4.0, "lifetime_ps": 27, "percent_of_heat": 6.9}, {"branch": 3, "at": "q = (1/9, 0, 0)", "equivalent_wavevectors": 4, "frequency_cm-1": 46, "speed_km_per_s": 6.7, "lifetime_ps": 8.9, "percent_of_heat": 6.2}, {"branch": 3, "at": "q = (1/9, 1/9, 0)", "equivalent_wavevectors": 4, "frequency_cm-1": 65, "speed_km_per_s": 6.4, "lifetime_ps": 5.8, "percent_of_heat": 3.2}, {"branch": 2, "at": "q = (1/9, 0, 1/5)", "equivalent_wavevectors": 8, "frequency_cm-1": 38, "speed_km_per_s": 3.6, "lifetime_ps": 7.8, "percent_of_heat": 3.1}, {"branch": 3, "at": "q = (1/9, 0, 1/5)", "equivalent_wavevectors": 8, "frequency_cm-1": 64, "speed_km_per_s": 5.8, "lifetime_ps": 2.6, "percent_of_heat": 2.7}, {"branch": 3, "at": "q = (0, 0, 1/5)", "equivalent_wavevectors": 2, "frequency_cm-1": 44, "speed_km_per_s": 5.4, "lifetime_ps": 9.5, "percent_of_heat": 2.7}, {"branch": 1, "at": "q = (1/9, 0, 1/5)", "equivalent_wavevectors": 8, "frequency_cm-1": 33, "speed_km_per_s": 3.0, "lifetime_ps": 8.2, "percent_of_heat": 2.2}, {"branch": 2, "at": "q = (1/9, 1/9, 0)", "equivalent_wavevectors": 4, "frequency_cm-1": 38, "speed_km_per_s": 3.9, "lifetime_ps": 8.4, "percent_of_heat": 1.7}], "heat_capacity_weighted_anharmonic_linewidth_percent_of_frequency": 6.6, "cubic_forces_at_classical_thermal_displacements_percent_of_harmonic": 21, "four_phonon_percent_of_heat_carrying_phonons_scattering": 18, "tunnelling_percent_of_conductivity": 24}, "structure": {"cell": {"a": 5.459, "c": 8.385}, "sites": [["Sr", "4d", 0, 0.5, 0.25], ["Mn", "2a", 0, 0, 0], ["Sb", "2b", 0, 0, 0.5], ["O", "4e", 0, 0, 0.2665], ["O", "8h", 0.1999, 0.2915, 0]], "relaxed_in": "r²SCAN+U (U = 1.7 eV on Mn)", "starting_structure": "a calculated one from the Materials Project"}, "ground_state": {"method": "r²SCAN+U", "program": "dft", "energy_above_hull_meV_per_atom": 0, "magnetic_order": "ferromagnetic"}, "notes_on_the_results": {"notes": ["The conductivity would be 18% higher without four-phonon scattering, and unchanged in the relaxation-time approximation.", "Our own correction for the longest sound waves, which phono3py's mesh samples poorly, gives 10% of the conductivity.", "The grains' walls are taken to scatter every phonon. The conductivity in grains includes 0.58 W/(m K) of tunnelling, which was calculated again with the walls' scattering added to the modes' widths. The values by axis within one grain include tunnelling.", "Tunnelling isn't calculated again for the mean values without four-phonon scattering and with one isotope of each element, but is held at 0.57 W/(m K).", "By the fitted force constants, the lowest optical mode at Γ is 88 cm⁻¹, with 100% of its kinetic energy on O (52% on O2 and 47% on O1); and the lowest mode of the waves that double the cell, at q = (1/2, 1/2, 0), is 72 cm⁻¹, with 57% of its kinetic energy on O (33% on O2 and 24% on O1) and 43% on Sr. A mode can be low because its atoms are heavy, so these shares needn't show which atom is held most loosely.", "At 600 K its phonons are strongly damped. Heat then also shifts their frequencies, which is left out, and can change the value by a third or more.", "A separate calculation of its harmonic spectrum, by frozen waves, found no imaginary mode at its own wavevectors.", "The remaining notes are on the crystal's structure and ground state.", "The gap depends on the magnetic order: on the k-points of the final runs in r²SCAN+U, an order with opposed spins at +8.4 meV per Mn has a gap about 0.5 eV wider than the given order's."]}, "run_times": {"this_property": ["Drawing of randomly displaced supercells: 2 s on 4 vCPUs (AMD EPYC).", "r²SCAN+U single point, 126 runs (spin-polarised): from 12 s (30 atoms, 18 k-points) to 38 s (50 atoms, 24 k-points) on 16 vCPUs (AMD EPYC), summing to 40 min.", "r²SCAN+U single point, 6 runs (30 atoms, 12 k-points, spin-polarised): 28 to 29 s each on 4 vCPUs (AMD EPYC), summing to 2.8 min.", "PBEsol+U single point, 6 runs (10 atoms, spin-polarised): from 6 s (75 k-points) to 17 s (8×8×8 k-mesh) on 4 vCPUs (AMD EPYC), summing to 55 s.", "PBEsol+U search for the lowest filling of the orbitals, 2 runs (10 atoms, 3×3×3 k-mesh, spin-polarised, light settings): 3 to 4 s each on 4 vCPUs (AMD EPYC).", "PBEsol+U relaxation (10 atoms, 144 k-points, spin-polarised, 6 steps): 17 s on 4 vCPUs (AMD EPYC).", "PBEsol+U single point with band energies (10 atoms, 300 k-points, bands at 150 k-points, spin-polarised): 12 s on 16 vCPUs (AMD EPYC).", "PBEsol+U single point with band energies (10 atoms, 300 k-points, bands at 31 k-points, spin-polarised): 14 s on 4 vCPUs (AMD EPYC).", "PBEsol+U DFPT permittivity and Born charges with their ground state (10 atoms, 5×5×5 k-mesh, further k-points of its own for the field's response, spin-polarised): 21 s on 16 vCPUs (AMD EPYC).", "phono3py and FourPhonon, phonon Boltzmann transport with three-phonon scattering and randomly sampled four-phonon processes, after a fit of force constants to given forces (10 atoms, 810 three-phonon q-points): 2.1 min on 16 vCPUs (Intel Xeon).", "Together these used 12 vCPU-hours."]}}